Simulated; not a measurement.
{"formula": "Li2Sn(OH)6·2H2O", "space_group": "P2_1/c", "property": "a calculation that gave no result", "of": {"calculation": "Bader's analysis"}, "method": {"name": "Bader's analysis, for the crystal as relaxed in r²SCAN", "program": "dft"}, "notes": ["The remaining notes are on the crystal's structure and ground state.", "The gap in r²SCAN is typically 20 to 30% too narrow, by our tests."], "structure": {"cell": {"a": 4.942, "b": 6.95, "c": 10.553, "beta": 107.89}, "sites": [["Li", "4e", 0.3853, 0.2224, 0.321], ["Sn", "2a", 0, 0, 0], ["O", "4e", 0.1906, 0.0121, 0.376], ["O", "4e", 0.1952, 0.043, 0.8555], ["O", "4e", 0.2264, 0.7518, 0.0688], ["O", "4e", 0.3182, 0.1652, 0.1322], ["H", "4e", 0.0459, 0.5263, 0.7907], ["H", "4e", 0.0944, 0.6708, 0.0974], ["H", "4e", 0.2104, 0.5944, 0.94], ["H", "4e", 0.3443, 0.2206, 0.5852], ["H", "4e", 0.3525, 0.547, 0.3625]], "relaxed_in": "r²SCAN", "starting_structure": "a calculated one from the Materials Project"}, "ground_state": {"method": "r²SCAN", "program": "dft", "energy_above_hull_meV_per_atom": 0, "magnetic_order": "none"}, "notes_on_the_results": {"notes": ["The DFT code has no result, since this run didn't finish."]}, "run_times": {"this_calculation": ["r²SCAN single point with Bader charges, stopped by an error, 3 runs (42 atoms, 108 k-points): 2.9 to 4.0 min each on 16 vCPUs (AMD EPYC), summing to 10 min."]}}